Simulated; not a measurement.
{"formula": "Tl6SI4", "space_group": "P4/mnc", "property": "the gap's shift by zero-point motion and by warming, and its slope", "method": {"name": "the gap with temperature, starting from the crystal as relaxed in r²SCAN+rVV10", "program": "VASP 6.6.1; our DFT code; the learned potential PET-OMAD; the learned potential PET-MAD", "settings": {"functional": "r2SCAN"}, "run_in": "r²SCAN", "by_quantity": ["band gap: r²SCAN+rVV10's gap plus its shift to 300 K, by r²SCAN's harmonic phonons, and in part a learned potential's expansion of a structure that it relaxed and DFT didn't", "slope of the gap with temperature, zero-point shift of the gap: r²SCAN's harmonic phonons, and in part a learned potential's expansion of a structure that it relaxed and DFT didn't"], "in_general": "Second-order perturbation theory (Allen, Heine and Cardona, non-adiabatic) shifts the ground state's band edges by PBEsol's or r²SCAN's harmonic phonons, corrected for long polar waves. Thermal expansion comes from a learned potential, which relaxes the crystal itself, and its effect from the ground state's method. Anharmonicity, spin–orbit coupling and excitons are omitted. PBE's zero-point shifts mostly lie within 25% of measured ones (Miglio and others, 2020), and slopes are usually too gentle. A run that names no functional takes r²SCAN where the tool allows that for the crystal, and otherwise PBEsol. In our tests on 15 crystals, r²SCAN's zero-point shifts were 40% over measured ones at the median. PBEsol's shifts are ABINIT's or Quantum ESPRESSO 7.5's, with our own pseudopotentials. r²SCAN's are VASP's, from displaced supercells. Our scripts join the sums and work out α, the expansion, supercells' force constants and, outside ABINIT, the longest waves."}, "caution": "Some of these results are doubtful; see the notes after them.", "values": {"zero-point_shift_of_the_gap_with_r²SCAN's_phonons_in_meV": -60, "shift_of_the_gap_at_300_K_from_the_static_crystal's_with_r²SCAN's_phonons_in_meV": -31, "change_of_the_gap_with_temperature_near_300_K_with_r²SCAN's_phonons_in_meV/K": 0.043, "change_of_the_gap_with_temperature_near_300_K_at_a_fixed_lattice_with_r²SCAN's_phonons_in_meV/K": -0.33, "zero-point_shift_of_the_gap_at_a_fixed_lattice_with_r²SCAN's_phonons_in_meV": -74, "shift_of_the_gap_at_300_K_at_a_fixed_lattice_with_r²SCAN's_phonons_in_meV": -149, "band_gap_at_300_K_with_r²SCAN's_phonons_in_eV": 1.71, "Fröhlich_coupling_α_of_the_more_strongly_coupled_carrier_with_r²SCAN's_phonons": 1.9}, "structure": {"cell": {"a": 9.123, "c": 9.635}, "sites": [["Tl", "4e", 0, 0, 0.2999], ["Tl", "8h", 0.1086, 0.3106, 0], ["S", "2a", 0, 0, 0], ["I", "8g", 0.1623, 0.6623, 0.25]], "relaxed_in": "r²SCAN+rVV10", "starting_structure": "a measured one from the Crystallography Open Database"}, "notes_on_the_results": {"notes": ["The gap with temperature, by the non-adiabatic theory of Allen, Heine and Cardona in VASP, with r²SCAN's electrons and harmonic phonons in the ground state's own cell. Between the ground state's band edges this calculation has a gap of 1.80 eV.", "At a fixed lattice, zero-point motion moves the valence edge (at Γ) by +38 meV and the conduction edge (at Γ) by −36, and so the gap by −74. At 300 K these are +83, −66 and −149 meV.", "For comparison, the long-range field of polar phonons alone would bind a hole by 27 meV (α = 1.9, with ⟨√m⟩² = 0.4 electron masses), and an electron by 24 meV (α = 1.6, with ⟨√m⟩² = 0.3 electron masses). That is Fröhlich's αħω, with ε∞ = 6.7, ε₀ = 17.6 and a mean polar phonon of 15 meV. The Born charges and ε∞ are by perturbation theory in our DFT code, with r²SCAN.", "The phonons' mean energy is 8 meV. The atoms' root mean square displacements along one axis at 0 and 300 K are, in pm: S 6.0 and 13.9; I 5.1 and 17.3; Tl 4.7 and 17.3.", "The thermal expansion is by the quasi-harmonic approximation to first order, in the learned potential PET-OMAD, on a structure that the potential relaxed and DFT didn't. Put on the ground state's own cell, it changes the volume by +0.50% at 0 K and +4.35% at 300 K, by which temperature it has changed a by +1.61% and c by +1.07%. In r²SCAN+rVV10 that moves the gap by +14 and +118 meV, with a slope of +0.373 meV/K near 300 K. A second learned potential, PET-MAD, gives its own expansion, likewise of a structure that it relaxed, by which the gap in r²SCAN+rVV10 moves by +11 and +109 meV, with a slope of +0.317 meV/K. Such potentials' expansions are typically 10 to 20% off measurement, and they often err on which axis expands more.", "In all, the gap lies −60 meV from the static crystal's at 0 K, and −31 meV at 300 K. Near 300 K it changes by +0.043 meV/K: −0.330 by vibrations and +0.373 by expansion. With r²SCAN+rVV10's static gap of 1.75 eV, that leaves 1.71 eV at 300 K.", "The phonons were calculated in one supercell, of 44 atoms and with one wave vector for its electrons, and interpolated to a mesh of 8×8×8, with a correction for longer polar waves. Halving that mesh moves the shifts at 0 and 300 K by 37 and 11 meV, and the slope by 0.12 meV/K, so they are rough. The sum's broadening, of 20 meV, makes the polar phonons' part of the slope a tenth or two too steep. Spin–orbit coupling is left out, which with I and Tl can change an edge and its shift."], "on_the_method": {"caveats": ["The phonons were calculated in one supercell, of 44 atoms and with one wave vector for its electrons, and interpolated to a mesh of 8×8×8, with a correction for longer polar waves. Halving that mesh moves the shifts at 0 and 300 K by 37 and 11 meV, and the slope by 0.12 meV/K, so they are rough.", "A second learned potential, PET-MAD, gives its own expansion, likewise of a structure that it relaxed, by which the gap in r²SCAN+rVV10 moves by +11 and +109 meV, with a slope of +0.317 meV/K. Such potentials' expansions are typically 10 to 20% off measurement, and they often err on which axis expands more."]}}, "run_times": {"this_calculation": ["Our DFT code, r²SCAN single point (22 atoms, 3×3×3 k-mesh): 11 s on 4 vCPUs (AMD EPYC).", "Our DFT code, r²SCAN DFPT permittivity and Born charges with their ground state (22 atoms, 3×3×3 k-mesh, 4×4×4 k-mesh for the density and further k-points of its own for the field's response): 6.7 min on 16 vCPUs (Intel Xeon).", "The learned potential PET-OMAD, relaxation, and quasi-harmonic phonons in supercells (22-atom unit cell): 3.1 min on 4 vCPUs (AMD EPYC).", "Our DFT code, r²SCAN+rVV10 single point, 7 runs (22 atoms, 54 k-points): 7 to 16 s each on 16 vCPUs, summing to 74 s.", "Our DFT code, r²SCAN+rVV10 single point with band energies, 7 runs (22 atoms, 3×3×3 k-mesh): from 9 s (bands at 25 k-points) to 27 s (bands at 40 k-points) on 16 vCPUs, summing to 97 s.", "The learned potential PET-MAD, relaxation, and quasi-harmonic phonons in supercells (22-atom unit cell): 3.6 min on 4 vCPUs (AMD EPYC)."]}}